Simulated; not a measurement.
{"formula": "NpTiI6", "space_group": "P-31m", "property": "refractive index and optical absorption", "method": {"name": "r²SCAN+U+rVV10 by independent particles, moved to HSE06's gap, without excitons, local fields, phonons or spin–orbit coupling", "program": "dft", "known_error": "We have no test on magnets, and in our tests on 54 other crystals with direct gaps over 1.2 eV, it missed the refractive index measured below the gap by 3% on average."}, "notes": ["Spin–orbit coupling, which is left out, splits a partly filled f shell, and may change the gap and this spectrum markedly.", "HSE06 can hold up moments and open a false gap in a compound that is really a metal, as many with one d electron or a mixed valence are.", "The onsets share the error of HSE06's gap. We have no test on such magnets, and in our tests on four magnetic dioxides of actinides HSE06 missed the measured gap by 0.3 eV on average.", "Coordinates of k are in the reciprocal axes of the conventional cell.", "The remaining notes are on the crystal's structure and ground state.", "A partly filled 5f shell has several states in r²SCAN, and a calculation can end in one that is up to 0.1 eV per atom above the lowest, with another gap and another ranking of the magnetic orders.", "The ground state's moments on neptunium are the spins alone, without the orbital moments that spin–orbit coupling brings. The real moments on neptunium, and their order, may be quite different, or they may vanish.", "r²SCAN puts the filled 5f levels of neptunium too high and the empty ones too low, so the real gap may be much wider than r²SCAN's, as it was by 1.5 to 2 eV in our tests of three dioxides.", "With spin–orbit coupling a gap in r²SCAN+U+rVV10 is usually too narrow, so it needn't be nearer the real one than the gap without.", "r²SCAN+U+rVV10 can choose the wrong magnetic order, or give one to a crystal that really has none."], "caution": "The crystal's structure or ground state is in some doubt; see the notes after the results.", "structure": {"cell": {"a": 7.267, "c": 7.279}, "sites": [["Np", "1a", 0, 0, 0], ["Ti", "1b", 0, 0, 0.5], ["I", "6k", 0.3223, 0, 0.2781]], "relaxed_in": "r²SCAN+U+rVV10 (U = 1.4 eV on Ti)", "starting_structure": "a calculated one from the Alexandria database"}, "values": {"refractive_index_at_long_wavelengths": 2.18, "electronic_permittivity": 4.76, "refractive_index_at_589_nm": 2.46, "refractive_index_at_589_nm_by_polarisation": {"across c": 2.25, "along c": 2.84}, "birefringence_at_long_wavelengths": 0.195, "birefringence_at_589_nm": 0.583, "abbe_number": null, "onset_of_direct_absorption_at_1_per_μm_eV": 2.22, "onset_above_band_gap_eV": 0.28, "onset_of_direct_absorption_at_10_per_μm_eV": 2.26, "direct_absorption_at_589_nm_per_μm": 0, "efficiency_of_an_ideal_solar_cell_0.5_μm_thick_by_direct_absorption_percent": 15.3}, "ground_state": {"method": "r²SCAN+U+rVV10", "program": "dft", "energy_above_hull_meV_per_atom": 39, "magnetic_order": "ferrimagnetic", "kind_of_order_is_decided_in_this_method": false}, "notes_on_the_results": {"notes": ["Every transition is moved up by 0.87 eV, which makes the least direct gap 2.22 eV, as in HSE06. The band gap in HSE06 is 1.94 eV, and without a phonon or the flip of a spin nothing is absorbed between the two.", "The transition across r²SCAN+U+rVV10's least direct gap, at a point near k = (0.33, 0.33, 0.01), is weak: its Kane energy 2|p|²/m is 0.64 eV, as a mean over polarisations (0.00 across c and 1.9 along c). The first transition at that point whose mean Kane energy is 1 eV or more lies 2.04 eV higher. But absorption is strong just above that gap, so the transition across the least direct gap doesn't describe the edge.", "Some polarisation reaches 1 per μm at 2.22 eV, and at 2.50 eV all of them do, a spread of 0.29 eV. By axis, it is first reached at 2.50 eV across c and 2.22 eV along c.", "Up to 9 eV, the mean ε₂, smoothed by 0.1 eV, has peaks of 1.5 at 2.3 eV, 4.0 at 4.0 eV, 4.8 at 6.0 eV and 5.0 at 7.8 eV.", "The mean index doesn't rise from 656 nm to 486, where it is 2.35 and 2.31, so it has no Abbe number.", "Sunlight (AM1.5G) offers 16.0 mA/cm² above the band gap of 1.94 eV, of which a film 500 nm thick on a mirror, with no reflection at its front, absorbs 10.2 by direct transitions. With only the radiative loss of a perfect absorber with that gap, a film's efficiency would be 15.3%.", "In a magnet one shift for all transitions is crude, and those within an ion's own shell, which colour many such crystals, are missing. Local fields would lower the index and the absorption most for light polarised perpendicular to its chains. With Np, spin–orbit coupling could lower the edge by anything from almost nothing to about 1.2 eV, and no value from this spectrum is corrected for that. If p, d or f levels of Np and I form a band edge, spin–orbit coupling mixes them, which can brighten a weak or forbidden transition, though not one that parity forbids, and can shrink the spread between polarisations. r²SCAN+U+rVV10 misplaces the f levels of Np, so the transitions from or to them are unreliable.", "The remaining notes are on the crystal's structure and ground state.", "The crystal's relaxation began in space group C2/m with 8 atoms in the primitive cell, and ended within 0.03 Å of the higher symmetry of space group P-31m.", "The magnetic order is undecided, since the lowest states are too close to rank with confidence."]}, "run_times": {"this_property": ["HSE06 single point with band energies, 2 runs (8 atoms, 3×3×3 k-mesh, bands at 8 k-points, spin-polarised): 5.5 to 7.4 min each on 16 vCPUs (Intel Xeon).", "PBEsol+U single point, 2 runs (8 atoms, 8 k-points, spin-polarised): 27 to 38 s each on 4 vCPUs (Intel Xeon).", "PBEsol+U search for the lowest filling of the orbitals (8 atoms, 8 k-points, spin-polarised, light settings): 2.2 min on 4 vCPUs (Intel Xeon).", "r²SCAN+U+rVV10 single point with independent-particle optics, 2 runs (8 atoms, 128 k-points, spin-polarised): 2.2 min (1 k-point for the optics, 32 empty bands) and 5.9 min (73 empty bands, k·p interpolation between the k-points) on 16 vCPUs.", "Together these used 5.8 vCPU-hours."]}}